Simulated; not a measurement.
{"formula": "La2O3", "space_group": "Ia-3", "property": "point defect", "of": {"defect": "Ca on La's site", "site": ["La", "24d", 0.2789, 0, 0.25]}, "method": {"name": "HSE06 supercell at one k-point, with the atoms relaxed from where r²SCAN left them after a search in PBEsol, and corrected for its size, with r²SCAN's changes of energy in a larger supercell of 160 atoms", "program": "VASP 6.6.1, with our DFT code for the band gap and the permittivities, and pydefect 0.10.1 for the correction", "known_error": "Only two deep acceptors' levels were checked, which were 0.06 and 0.13 eV deeper than measured; those tests had no larger supercell and no relaxation in the hybrid."}, "notes": ["This Ca has no valence electron left to give once the defect's charge is −1, so at +1 the further holes are on the host's atoms, some of which may have formed a new bond. Only the nearest neighbours are listed, so longer bonds may be left out. An element's sites are numbered in the order in which the structure lists them.", "The remaining notes are on the crystal's structure and ground state.", "The gap in r²SCAN is typically 20 to 30% too narrow, by our tests."], "caution": "Some of these results are doubtful; see the notes after them.", "structure": {"cell": {"a": 11.379}, "sites": [["La", "8a", 0, 0, 0], ["La", "24d", 0.2789, 0, 0.25], ["O", "48e", 0.102, 0.1393, 0.6285]], "relaxed_in": "r²SCAN", "starting_structure": "a calculated one from the Materials Project"}, "values": {"host_band_gap_eV": 4.94, "stable_charges": [2, 1, -1], "transition_levels": [{"charges": "+2/+1", "above_valence_band_eV": 0.29, "below_conduction_band_eV": 4.65}, {"charges": "+1/-1", "above_valence_band_eV": 1.01, "below_conduction_band_eV": 3.93}]}, "ground_state": {"method": "r²SCAN", "program": "our DFT code", "energy_above_hull_meV_per_atom": 0, "magnetic_order": "none"}, "notes_on_the_results": {"notes": ["Charges from +3 to −1 were calculated, in a supercell of 80 atoms whose images lie 11.4 Å apart. There, at one mean-value k-point, away from Γ, VASP relaxed 41 defect structures with PBEsol, and then, with r²SCAN, the best at each charge that the defect held. A relaxation stops, often at its first step in the second functional, once it is predicted to gain under 4 meV more in the first or 8 meV in the second, and that gain is counted. One that runs out of steps may have up to 50 meV left. The size correction (after Kumagai and Oba) uses a static permittivity of 17.3. Each of two sites of La had its own search through the charges. The numbers here are for the site La2, on which the defect costs least in r²SCAN, to within 0.05 eV, at a charge of +1.", "VASP then relaxed the perfect cell and four of the defect's structures in HSE06, on the same lattice. The perfect cell's atoms moved by up to 0.01 Å, which gained 0.00 eV, and the defect's structures were given the same moves beforehand. The valence-band top is the perfect cell's highest level, moved by r²SCAN's step from its k-point to the true top. The gap of 4.94 eV is HSE06's by our DFT code on r²SCAN's structure, plus the 0.02 eV by which relaxing widened it at the cell's k-point.", "With r²SCAN, VASP also relaxed the states that are stable or nearly so in a larger supercell, of 160 atoms whose images lie 16.1 Å apart, and corrected them likewise. That changed their energies by +0.01 eV at +1, −0.04 eV at 0 and +0.01 eV at −1. HSE06 wasn't run in that cell, and its energies at those charges are given the same changes.", "As the Fermi level rises through the gap, the defect's charge goes from +2 to +1, then −1. (+2/+1) lies 0.29 eV above the valence-band top and 4.65 eV below the conduction-band bottom. (+1/−1) lies 1.01 eV above the valence-band top and 3.93 eV below the conduction-band bottom. It takes more than one electron at once (negative U), and there the charge 0 lies 0.40 eV higher.", "Counting from the valence-band top, the study from r²SCAN's energies, in HSE06's gap of 4.92 eV on r²SCAN's structure, has (+1/−1) at 0.88 eV.", "At a charge of −1, it has 6 O at 2.44 to 2.52 Å, where La had 6 O at 2.42 to 2.50 Å. At a charge of +1, it has 6 O at 2.34 to 2.41 Å, where La had 6 O at 2.42 to 2.50 Å, and 2 O atoms have moved 1.0 Å off their sites. At a charge of +2, with one unpaired electron and 94% of the atoms' spin on two O, it has 6 O at 2.24 to 2.49 Å, where La had 6 O at 2.42 to 2.50 Å, and lies 0.6 Å off the site, and one O atom has moved 1.2 Å off its site.", "The defect's own relaxation in HSE06 gained 0.47 eV at +2, 0.03 eV at +1, 0.03 eV at 0 and 0.02 eV at −1.", "The following capture's numbers are only for information, and aren't settled, since one of its two states isn't counted as stable. At a charge of 0 the defect can capture an electron from the conduction-band bottom, which frees 4.33 eV. The atoms then move, by 3.1 amu^½ Å in mass-weighted distance, and give 1.26 eV to phonons, so the emission peaks at 3.07 eV. Of that relaxation, 0.34 eV is the correction for the cell's size, mostly for the ions' polarisation beyond it. The motion and its forces are only those within the cell. By the forces that set off that motion, the phonons' mean energy is 42 meV, and so the Huang–Rhys factor is 30. That makes the band 0.54 eV wide at half its height in the cold, and 0.66 eV at 300 K. The two states' parabolas cross 1.9 eV up, which is the classical barrier to capture without light. Any error in HSE06's gap passes into these energies. This capture is at the level (0/−1), 0.62 eV above the valence-band top and 4.33 eV below the conduction-band bottom. That isn't among the levels above, since the state at a charge of 0 misses being stable by 0.40 eV where it comes nearest. In that state, with one unpaired electron and 81% of the atoms' spin on one O, it has 6 O at 2.39 to 2.50 Å, where La had 6 O at 2.42 to 2.50 Å.", "Much of the conduction-band bottom lies on La, whose 4f levels r²SCAN misplaces, so the defect's levels are less sure than usual. That near the valence-band top, and at so high a charge, (+2/+1) may not lie in the gap at all, given the error of the correction for the cell's size.", "The levels on the other site are only for information, and are from r²SCAN's energies in the first supercell, counted from HSE06's valence-band top. On La1 it costs 0.07 eV less in mid-gap, and has (+1/0) unsettled at 0.66 eV; (0/−1) at 0.76 eV.", "HSE06 often makes so wide a gap too narrow, by a few tenths of an eV or, in the widest, by over 2 eV, so levels may lie further from one edge or both than is given, and one just inside the true gap may be missed.", "Another form of this crystal is 3 meV per atom lower, so this one may be unstable to a distortion that this supercell can't hold."]}, "run_times": {"this_property": ["Our DFT code, r²SCAN single point (40 atoms, 3×3×3 k-mesh): 14 s on 4 vCPUs (AMD EPYC).", "Our DFT code, HSE06 single point with band energies (40 atoms, 2×2×2 k-mesh, bands at 2 k-points): 3.7 min on 16 vCPUs (AMD EPYC).", "Our DFT code, r²SCAN single point with band energies (40 atoms, 3×3×3 k-mesh, bands at 4 k-points): 11 s on 16 vCPUs (AMD EPYC).", "Our DFT code, r²SCAN DFPT Γ-point phonons, permittivity and Born charges with their ground state (40 atoms, 3×3×3 k-mesh, further k-points of its own for the field's response): 2.3 min on 16 vCPUs (AMD EPYC).", "pydefect, finite-size charge corrections, 61 runs: 2 to 5 s each on 4 vCPUs, summing to 2.5 min.", "Its runs, timed or not, include those on the perfect crystal, and the semilocal search for the defect's structures."]}}